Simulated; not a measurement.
{"formula": "Sc4Ru3Ag", "space_group": "R-3m", "property": "relaxed structure and formation energy", "method": {"name": "r²SCAN", "program": "dft", "known_error": "On alloys and other crystals with few anions or none in our tests, it missed measured formation enthalpies by 0.05 eV per atom and volumes by 1.5% on average. Its competing phases and elements may have used any of our builds. Put on one zero, their energies agreed within 0.13 meV per atom in nine of ten, but about one magnetic run in fifty ended in another state."}, "notes": ["A learned potential took the relaxation's first steps, and DFT finished it. No distortion of lower symmetry was looked for, except any that an order of spins or orbitals brings, so the crystal may be unstable against one.", "The hull is built from a list of measured and predicted phases of these elements, in the same method. Most of those were relaxed by a learned potential and then loosely by DFT, which in a few left the potential's cell as it was.", "In our tests the cohesive energies of 22 transition metals missed by 0.4 eV per atom on average, and a compound carries its elements' errors in proportion.", "The states at the Fermi level are averaged over about 0.1 eV.", "A label such as Sc1 counts that element's sites, in the structure's order.", "The formation energy is relative to hcp Sc (ferromagnetic in r²SCAN, unlike the real metal; the moments lower that metal by about 40 meV per Sc atom), hcp Ru and fcc Ag.", "Our list of phases has no other structure of this formula, so none was compared."], "structure": {"cell": {"a": 4.594, "c": 22.298}, "sites": [["Sc", "6c", 0, 0, 0.1205], ["Sc", "6c", 0, 0, 0.3707], ["Ru", "3a", 0, 0, 0], ["Ru", "6c", 0, 0, 0.2489], ["Ag", "3b", 0, 0, 0.5]], "relaxed_in": "r²SCAN", "before_relaxation": {"source": "a calculated one from the Alexandria database", "space_group": "R-3m", "cell": {"a": 4.615, "c": 22.439}, "sites": [["Sc", "6c", 0, 0, 0.1205], ["Sc", "6c", 0, 0, 0.3707], ["Ru", "3a", 0, 0, 0], ["Ru", "6c", 0, 0, 0.249], ["Ag", "3b", 0, 0, 0.5]]}}, "values": {"formation_energy_eV_per_atom": -0.544, "energy_above_hull_meV_per_atom": 17, "cohesive_energy_eV_per_atom": 5.28, "band_gap_eV": 0.0, "states_at_fermi_level_per_eV_per_atom": 0.41, "unenhanced_sommerfeld_coefficient_mJ_per_K2_per_mol_of_atoms": 0.96, "density_g_per_cm3": 7.22, "volume_Å3_per_atom": 16.98, "magnetic_order": "none", "dimensions_of_bonding": 3, "is_polar": false, "nearest_neighbours_Å": {"Sc–Ru": 2.69, "Sc–Ag": 2.84}, "neighbours": {"Sc1": "5 Ru (1 at 2.69, 3 at 2.77 and 1 at 2.86 Å), 3 Ag at 2.84 Å and 6 Sc (3 at 3.24 and 3 at 3.36 Å)", "Sc2": "7 Ru (1 at 2.72, 3 at 2.78 and 3 at 2.85 Å), 1 Ag at 2.88 Å and 6 Sc (3 at 3.13 and 3 at 3.24 Å)", "Ru1": "8 Sc (2 at 2.69 and 6 at 2.78 Å) and 6 Ru at 3.25 Å", "Ru2": "8 Sc at 2.72 to 2.86 Å, 3 Ag at 3.22 Å and 3 Ru at 3.25 Å", "Ag": "8 Sc (6 at 2.84 and 2 at 2.88 Å) and 6 Ru at 3.22 Å"}, "lowest_mixture_of_other_formulas": [{"formula": "Sc3Ru2Ag", "space_group": "P4/mmm", "share_of_atoms": 0.5, "formation_energy_eV_per_atom": -0.557, "structure_is_from": "Alexandria"}, {"formula": "Sc6Ru5Ag", "space_group": "Immm", "share_of_atoms": 0.5, "formation_energy_eV_per_atom": -0.565, "structure_is_from": "Alexandria"}], "energy_above_that_mixture_meV_per_atom": 17}, "notes_on_the_results": {"notes": ["No lower state came from starting with parallel spins."]}, "run_times": {"relaxation_and_ground_state": ["The learned potential PET-MAD, first guess at the structure, which DFT may not use (8 atoms): 11 s on 4 vCPUs (AMD EPYC).", "r²SCAN single point, 5 runs (8 atoms): from 7 s (256 k-points, light settings) to 13 s (864 k-points) on 4 vCPUs (AMD EPYC), summing to 51 s.", "r²SCAN relaxation (8 atoms, 256 k-points, 5 steps): 15 s on 4 vCPUs (AMD EPYC).", "r²SCAN single point with band energies (8 atoms, 392 k-points, bands at 168 k-points): 10 s on 16 vCPUs (AMD EPYC).", "Together these used 7.8 vCPU-minutes."]}}